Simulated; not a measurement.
{"formula": "RbCaInCl4", "space_group": "I4mm", "property": "relaxed structure and formation energy", "method": {"name": "r²SCAN+rVV10", "program": "dft"}, "notes": ["A learned potential took the relaxation's first steps, and DFT finished it. No distortion of lower symmetry was looked for, except any that an order of spins or orbitals brings, so the crystal may be unstable against one.", "The hull is built from a list of measured and predicted phases of these elements, in the same method. Most of those were relaxed by a learned potential and then loosely by DFT, which in a few left the potential's cell as it was.", "A label such as Cl1 counts that element's sites, in the structure's order.", "The formation energy is relative to bcc Rb, fcc Ca, fcc In and Cl₂ molecules.", "Our list of phases has no other structure of this formula, so none was compared.", "The gap of a halide in r²SCAN+rVV10 is typically 25 to 35% too narrow, by our tests."], "structure": {"cell": {"a": 5.272, "c": 16.075}, "sites": [["Rb", "2a", 0, 0, 0], ["Ca", "2a", 0, 0, 0.3604], ["In", "2a", 0, 0, 0.71], ["Cl", "2a", 0, 0, 0.1946], ["Cl", "2a", 0, 0, 0.535], ["Cl", "4b", 0, 0.5, 0.3687]], "relaxed_in": "r²SCAN+rVV10", "before_relaxation": {"source": "a calculated one from the Alexandria database", "space_group": "I4mm", "cell": {"a": 5.378, "c": 16.366}, "sites": [["Rb", "2a", 0, 0, 0], ["Ca", "2a", 0, 0, 0.3592], ["In", "2a", 0, 0, 0.7072], ["Cl", "2a", 0, 0, 0.1949], ["Cl", "2a", 0, 0, 0.5324], ["Cl", "4b", 0, 0.5, 0.3668]]}}, "values": {"formation_energy_eV_per_atom": -2.108, "energy_above_hull_meV_per_atom": 71, "cohesive_energy_eV_per_atom": 3.67, "band_gap_eV": 3.84, "gap_is_direct": true, "least_direct_gap_eV": 3.84, "density_g_per_cm3": 2.84, "volume_Å3_per_atom": 31.92, "magnetic_order": "none", "dimensions_of_bonding": 3, "is_polar": true, "nearest_neighbours_Å": {"Ca–Cl": 2.64, "In–Cl": 2.81, "Rb–Cl": 3.13}, "neighbours": {"Rb": "9 Cl (1 at 3.13, 4 at 3.38 and 4 at 3.77 Å)", "Ca": "6 Cl (4 at 2.64, 1 at 2.66 and 1 at 2.81 Å) [CaCl₆ octahedron]", "In": "1 Cl at 2.81 Å [8 more Cl at 3.67 to 3.74 Å]", "Cl1": "1 Ca at 2.66 Å and 1 Rb at 3.13 Å", "Cl2": "1 Ca at 2.81 Å, 1 In at 2.81 Å and 4 Rb at 3.77 Å", "Cl3": "2 Ca at 2.64 Å (174° apart) and 2 Rb at 3.38 Å"}, "lowest_mixture_of_other_formulas": [{"formula": "RbCaCl3", "space_group": "Pnma", "share_of_atoms": 0.714, "formation_energy_eV_per_atom": -2.646, "structure_is_from": "Alexandria"}, {"formula": "In7Cl9", "space_group": "Pa-3", "share_of_atoms": 0.254, "formation_energy_eV_per_atom": -1.137, "structure_is_from": "the Materials Project"}, {"formula": "In", "share_of_atoms": 0.032}], "energy_above_that_mixture_meV_per_atom": 71}, "notes_on_the_results": {"notes": ["Through its 6 Cl, Ca shares corners with 4 Ca (Ca–Cl–Ca 174°). That count leaves out Rb and In.", "No moments survive from a start with parallel spins.", "The band gap is direct, at a point near k = (0.52, 0, 0.05). The conduction bands are as low at the zone-boundary point k = (0.5, 0, 0.5), to within 0.01 eV. Here k is in the reciprocal axes of the conventional cell."], "on_the_method": {"known_error": "On compounds with a large volume per atom in our tests, it missed measured formation enthalpies by 0.06 eV per atom and volumes by 1.7% on average. Its competing phases and elements may have used any of our builds. Put on one zero, their energies agreed within 0.13 meV per atom in nine of ten, but about one magnetic run in fifty ended in another state."}}, "run_times": {"relaxation_and_ground_state": ["The learned potential PET-MAD, first guess at the structure, which DFT may not use (7 atoms): 10 s on 4 vCPUs (Intel Xeon).", "r²SCAN+rVV10 single point, 2 runs (7 atoms): 11 s (36 k-points, spin-polarised) and 13 s (200 k-points) on 4 vCPUs (Intel Xeon).", "r²SCAN+rVV10 relaxation (7 atoms, 36 k-points, 5 steps): 11 s on 4 vCPUs (Intel Xeon).", "r²SCAN+rVV10 single point with band energies, 3 runs (7 atoms, 36 k-points): from 10 s (bands at 33 k-points) to 23 s (bands at 51 k-points) on 4 vCPUs (Intel Xeon), summing to 48 s.", "Together these used 6.2 vCPU-minutes."]}}